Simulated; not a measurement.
{"formula": "MgIrGa4", "space_group": "C2/m", "property": "electric field gradients and quadrupole couplings", "method": {"name": "r²SCAN", "program": "dft", "known_error": "These runs use's own PAW data, which differ from the ground state's."}, "notes": ["The gradients are for atoms at rest. Vzz is the tensor's principal value of largest size. A coupling is the size of eQVzz/h, for the isotope's tabulated quadrupole moment Q (Stone, IAEA, INDC(NDS)-0833, 2021). A site's number counts its element's sites in the structure's order.", "Spin–orbit coupling is left out, which can move the gradients at and beside Ir. In our tests it moved some heavy elements' by next to nothing, and Bi's in Bi₂Se₃ by over half."], "caution": "Some of these results are doubtful; see the notes after them.", "values": {"sites": {"Mg": {"Vzz_1e21_V_per_m2": -0.57, "asymmetry": 0.22, "isotope": "25Mg", "quadrupole_coupling_size_MHz": 2.75, "highest_NQR_line_MHz": 0.816}, "Ir1": {"Vzz_1e21_V_per_m2": -8.56, "asymmetry": 0.91, "Vzz_axis": "along b", "isotope": "191Ir", "quadrupole_coupling_size_MHz": 169, "highest_NQR_line_MHz": 95.4}, "Ir2": {"Vzz_1e21_V_per_m2": -8.17, "asymmetry": 0.35, "Vzz_axis": "towards a neighbouring Ga", "isotope": "191Ir", "quadrupole_coupling_size_MHz": 161, "highest_NQR_line_MHz": 82.2}, "Ga1": {"Vzz_1e21_V_per_m2": 7.68, "asymmetry": 0.72, "isotope": "69Ga", "quadrupole_coupling_size_MHz": 31.8, "highest_NQR_line_MHz": 17.2}, "Ga2": {"Vzz_1e21_V_per_m2": -7.56, "asymmetry": 0.77, "isotope": "69Ga", "quadrupole_coupling_size_MHz": 31.2, "highest_NQR_line_MHz": 17.1}, "Ga3": {"Vzz_1e21_V_per_m2": -6.88, "asymmetry": 0.62, "isotope": "69Ga", "quadrupole_coupling_size_MHz": 28.4, "highest_NQR_line_MHz": 15.1}, "Ga4": {"Vzz_1e21_V_per_m2": 19.0, "asymmetry": 0.07, "isotope": "69Ga", "quadrupole_coupling_size_MHz": 78.5, "highest_NQR_line_MHz": 39.3}}}, "structure": {"cell": {"a": 12.779, "b": 4.33, "c": 7.492, "beta": 100.84}, "sites": [["Mg", "4i", 0.1454, 0, 0.7318], ["Ir", "2a", 0, 0, 0], ["Ir", "2d", 0, 0.5, 0.5], ["Ga", "4i", 0.0747, 0, 0.3481], ["Ga", "4i", 0.2087, 0, 0.0926], ["Ga", "4i", 0.2959, 0, 0.4568], ["Ga", "4i", 0.4679, 0, 0.1538]], "relaxed_in": "r²SCAN", "starting_structure": "a calculated one from the Alexandria database"}, "ground_state": {"method": "r²SCAN", "program": "dft", "energy_above_hull_meV_per_atom": 89, "magnetic_order": "none"}, "notes_on_the_results": {"notes": ["At Ir1, a coarser mesh of k-points changes the gradient by 8%.", "At Ir2, a coarser mesh of k-points changes the gradient by 9%.", "By Löwdin's projections in the DFT code, Ir1's d orbitals hold 8.16 electrons, and dxy + dx²−y² − (dxz + dyz)/2 − dz² is 0.00, with z along the axis of Vzz; Ir2's d orbitals hold 8.19 electrons, and dxy + dx²−y² − (dxz + dyz)/2 − dz² is −0.02, with z along the axis of Vzz. These counts move charge from anions to cations, so they compare only between sites with like neighbours, and to about 0.03 electron. A positive imbalance makes Vzz more positive, but uneven p orbitals, which aren't counted, often outweigh it.", "The gradient at Ir1 and Ir2 is less sure than the known error says.", "At Mg, Ga1, Ga2, Ga3 and Ga4, a coarser mesh of k-points may change the gradient by up to a quarter, or by 0.04 × 10²¹ V/m² where it is small.", "Where the asymmetry is near 1, Vzz's sign and axis say little."]}, "run_times": {"this_property": ["r²SCAN single point with electric field gradients (12 atoms, 960 k-points): 56 s on 4 vCPUs (Intel Xeon).", "r²SCAN single point with electric field gradients on a coarser k-mesh as a check (12 atoms, 480 k-points): 39 s on 4 vCPUs (Intel Xeon).", "r²SCAN single point (12 atoms, 480 k-points): 27 s on 16 vCPUs (Intel Xeon).", "Together these used 14 vCPU-minutes."]}}